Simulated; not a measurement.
{"formula": "LaMg2Ni2", "space_group": "C2/m", "property": "optical response and colour of a metal", "method": {"name": "r²SCAN", "program": "dft", "known_error": "In our tests on 21 metals, its reflectance near 633 nm missed the measured one by 4 percentage points in the median, but by 19 to 28 in copper, TiN and AuAl₂, and in an earlier test by 38 in VN."}, "notes": ["The spectrum is that of independent particles, without local fields or spin–orbit coupling. The free electrons' damping isn't calculated, but taken as 0.1 eV. The transitions between bands are smeared by 0.1 eV, and their lifetimes, which would smooth peaks and dips, are left out.", "A reflectance is a flat surface's at normal incidence, and the colour is that of its mirror reflection in daylight. They and ε are means over polarisations. The film is free-standing and has that mean ε, and the sunlight is AM1.5G. The sphere is far smaller than the wavelength, and a value for a range is a mean over photon energy.", "r²SCAN misplaces the f levels of La, so the transitions from or to them are unreliable.", "The lowest plasmon is taken as the first energy at which ε₁ rises through zero with an ε₂ under 2, or under 5 if that zero is sharp. The strongest peak of energy loss can lie far higher. Over 8 eV ε₁ often grazes zero, so the plasmon can be many eV wide, and another zero could have counted. Its energy hasn't been tested against measurement."], "structure": {"cell": {"a": 10.151, "b": 3.932, "c": 5.261, "beta": 103.89}, "sites": [["La", "2a", 0, 0, 0], ["Mg", "4i", 0.3405, 0, 0.4202], ["Ni", "4i", 0.2793, 0, 0.8978]], "relaxed_in": "r²SCAN", "starting_structure": "a calculated one from the Alexandria database"}, "values": {"unscreened_plasma_energy_of_free_electrons_eV": 4.0, "least_unscreened_plasma_energy_over_polarisations_eV": 3.5, "polarisation_of_plasmon_and_onset": "in the direction in which the crystal conducts best", "lowest_plasmon_eV": 11.16, "interband_onset_eV": null, "reflectance_percent": {"450 nm": 53, "550 nm": 57, "633 nm": 59, "650 nm": 60}, "permittivity_at_633_nm": {"ε1": -5.6, "ε2": 17}, "interband_ε2": {"0.5 eV": 63, "0.75 eV": 45, "1 eV": 33, "1.25 eV": 27, "1.5 eV": 23, "2 eV": 17, "3 eV": 12, "5 eV": 4.5}, "plasmonic_quality_−ε1/ε2_at_633_nm": 0.33, "colour_CIELAB": {"L*": 80, "a*": 1, "b*": 3, "C*": 3}, "sunlight_absorbed_by_an_opaque_piece_percent": 38, "daylight_through_a_10_nm_film_percent": 27, "width_of_hyperbolic_range_eV": 0.0, "absorption_of_a_small_sphere_in_water_um2_per_um3": {"400 to 700 nm": 19, "700 to 1350 nm": 5.4}, "mean_interband_ε2_from_800_to_2500_nm": 36}, "ground_state": {"method": "r²SCAN", "program": "dft", "energy_above_hull_meV_per_atom": 13, "magnetic_order": "none"}, "notes_on_the_results": {"notes": ["The free electrons' plasma energy is 4.00 eV (4.4 along b, 4.1 at 40° from c and 3.5 at 26° from a). The plasmon is given for light polarised in the direction in which the crystal conducts best. With the transitions between bands, the lowest plasmon lies at 11.16 eV, where that polarisation's ε₁ rises through zero and ε₂, with the free electrons' part, is 0.77.", "For light polarised in the direction in which the crystal conducts best, the ε₂ of the transitions between bands is already over 1 at 0.3 eV, the lowest energy that is looked at, so no onset is given. A clear window, in which it stays under 1 just above the plasmon, is looked for only where the plasmon lies under 5 eV.", "At 633 nm, depending on the polarisation, the reflectance runs from 56 to 62%, a contrast of 6 points.", "The absorption of a small sphere of it in water has no strong, clear peak between 0.5 and 5 eV, but rises to 116 μm² per μm³ by 5 eV. The sphere's plasmon needs ε₁ near −3.5 and a small ε₂.", "From 1.35 eV to 1.56 eV, ε₁ is negative for one polarisation and positive for another. But to count as hyperbolic it has to be larger in size than ε₂ in both, and no such range is 0.05 eV wide. Within that stretch it comes nearest at 1.48 eV, where ε is −10 + 19i perpendicular to the ab plane and 1.1 + 26i along a."]}, "run_times": {"this_property": ["r²SCAN single point with independent-particle optics (5 atoms, 672 k-points, 52 empty bands): 21 min on 4 vCPUs (AMD EPYC)."]}}